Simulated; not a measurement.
{"formula": "Rb4Fe2O5", "space_group": "C2/c", "property": "effective masses", "method": {"name": "r²SCAN+U without spin–orbit coupling or phonons, as the bare bands' conductivity masses, averaged over each edge's carriers at 300 K", "program": "The DFT code and BoltzTraP2 26.3.1"}, "notes": ["A carrier's mass is the harmonic mean over directions.", "The distance to the next band is the least at one k-point, among the states within 0.1 eV of the edge.", "The moments are held in their order, which a real crystal may have lost at 300 K. Another order, even of nearly the same energy, can halve or double a heavy mass.", "These masses can depend strongly on the U, and with the same U two codes differed by a quarter in one of our tests. Real carriers in such a crystal may hop as small polarons, which are left out.", "Coordinates of k are in the reciprocal axes of the conventional cell.", "The remaining notes are on the crystal's structure and ground state.", "In our tests on oxides, the gap in r²SCAN with a U missed measured ones by 0.5 eV on average, and was about as often too wide as too narrow.", "r²SCAN+U can choose the wrong magnetic order, or give one to a crystal that really has none."], "caution": "Some of these results are doubtful; see the notes after them.", "values": {"electron_mass_mₑ": 0.81, "electron_masses_by_direction_mₑ": {"along [101]": 0.69, "at 2° from [10−1]": 0.78, "along b": 1.0}, "electron_density_of_states_mass_mₑ": 0.76, "effective_density_of_conduction_states_at_300_K_per_cm3": 1.7e+19, "conduction_bottom_at": "Γ", "distance_to_the_next_conduction_band_of_its_spin_eV": 0.25, "hole_mass_mₑ": 18, "hole_masses_by_direction_mₑ": {"at 17° from [101]": 13, "at 16° from [10−1]": 22, "along b": 23}, "hole_density_of_states_mass_mₑ": 13, "effective_density_of_valence_states_at_300_K_per_cm3": 1.2e+21, "valence_top_at": "zone-boundary point k = (0.5, 0.5, −0.5)", "distance_to_the_next_valence_band_of_its_spin_eV": 0.0}, "structure": {"cell": {"a": 7.122, "b": 17.53, "c": 7.255, "beta": 104.42}, "sites": [["Rb", "4e", 0, 0.0216, 0.25], ["Rb", "4e", 0, 0.4632, 0.25], ["Rb", "8f", 0.1466, 0.3211, 0.6133], ["Fe", "8f", 0.1494, 0.1549, 0.9032], ["O", "4c", 0.25, 0.25, 0], ["O", "8f", 0.1284, 0.1481, 0.6324], ["O", "8f", 0.2172, 0.4228, 0.9578]], "relaxed_in": "r²SCAN+U (U = 2.5 eV on Fe)", "starting_structure": "a calculated one from the Materials Project"}, "ground_state": {"method": "r²SCAN+U", "program": "dft", "energy_above_hull_meV_per_atom": 0, "magnetic_order": "antiferromagnetic"}, "notes_on_the_results": {"notes": ["The remaining notes are on the crystal's structure and ground state.", "Learned potentials relaxed some other structures of this formula and put them higher, and DFT didn't calculate them, so one may still be lower."], "on_the_method": {"known_error": "We have no test on magnets or on bands as narrow as its holes', whose masses depend strongly on the functional and the U, and whose real carriers often hop as small polarons."}}, "run_times": {"this_property": ["r²SCAN+U single point with band energies, 5 runs (22 atoms, 108 k-points, spin-polarised): from 63 s (bands at 46 k-points) to 3.3 min (bands at 320 k-points) on 16 vCPUs (AMD EPYC), summing to 10 min.", "BoltzTraP2, band interpolation and Boltzmann transport (22 atoms, 16 bands, 275 irreducible k-points): 10 s on 4 vCPUs (Intel Xeon).", "Together these used 2.8 vCPU-hours."]}}